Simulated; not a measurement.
{"formula": "Cs3Bi2", "space_group": "C2/c", "property": "plasma frequency and Fermi velocity", "method": {"name": "r²SCAN+rVV10", "program": "The DFT code and BoltzTraP2 26.3.1", "known_error": "In our tests on 28 metals, its plasma frequencies missed the measured ones by 13% in the median and were mostly too high, most of all in the magnets Fe and FeSn, at 1.7 and 2.6 times the measured."}, "notes": ["BoltzTraP2 interpolated the bands from 946 irreducible k-points. The sums over the Fermi surface are at 300 K, without spin–orbit coupling. The plasma frequency is Drude's, unscreened. All electrons are taken to have one mean free path λ, which isn't calculated. Correlations that make electrons heavier are left out.", "These are the figures of the magnetic order that is given, and can change much with that order.", "The remaining notes are on the crystal's structure and ground state.", "r²SCAN+rVV10 can give a metal moments that are too large, or that the real one lacks, and can choose the wrong order."], "caution": "The crystal's structure or ground state is in some doubt; see the notes after the results.", "values": {"plasma_frequency_eV": 0.59, "rms_fermi_velocity_1e5_m_per_s": 1.06, "resistivity_times_mean_free_path_1e-16_ohm_m2": 163, "lowest_plasma_frequency_eV": 0.48, "highest_plasma_frequency_eV": 0.69, "resistivity_times_mean_free_path_along_best_axis_1e-16_ohm_m2": 121, "resistivity_times_mean_free_path_along_worst_axis_1e-16_ohm_m2": 248, "spin_polarisation_of_current_percent": -100}, "structure": {"cell": {"a": 10.02, "b": 10.197, "c": 10.182, "beta": 103.39}, "sites": [["Cs", "4e", 0, 0.1606, 0.25], ["Cs", "8f", 0.2155, 0.4503, 0.9889], ["Bi", "8f", 0.0963, 0.221, 0.6605]], "relaxed_in": "r²SCAN+rVV10", "starting_structure": "a measured one from the Crystallography Open Database"}, "ground_state": {"method": "r²SCAN+rVV10", "program": "dft", "energy_above_hull_meV_per_atom": 22, "magnetic_order": "ferromagnetic", "kind_of_order_is_decided_in_this_method": false}, "notes_on_the_results": {"notes": ["The plasma frequency is 0.69 eV at 11° from c, 0.57 along b and 0.48 at 11° from the normal to the bc plane, with a root mean square of 0.59.", "The resistivity times λ is 121 × 10⁻¹⁶ Ω m² at 10° from c, 165 along b and 248 at 10° from the normal to the bc plane, with a harmonic mean of 163.", "The mean plasma frequency is 0.01 eV for the majority spin and 0.59 eV for the minority spin, which add in squares. In these sums the two spins have 0.00 and 0.59 states per eV and atom. With one relaxation time, the current's spin polarisation is 100%, in favour of the minority spin.", "The remaining notes are on the crystal's structure and ground state.", "The magnetic order is undecided, since a rougher run with opposed spins, which are slight within the atomic spheres, ended near or below parallel spins and wasn't followed up.", "The moments vanish in a run with spin–orbit coupling, so the magnetic order that is given may exist only without it."]}, "run_times": {"this_property": ["r²SCAN+rVV10 single point with band energies, 7 runs (10 atoms, 180 k-points, spin-polarised): from 33 s (bands at 54 k-points) to 3.1 min (bands at 320 k-points) on 16 vCPUs, summing to 9.7 min.", "BoltzTraP2, band interpolation and Boltzmann transport, 4 runs (10 atoms, 7 bands): from 2 s (54 irreducible k-points) to 4 s (946 irreducible k-points) on 4 vCPUs (Intel Xeon), summing to 11 s.", "Together these used 2.6 vCPU-hours."]}}